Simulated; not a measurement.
{"material": "AuIn₂ on AlGaN₂(0001)", "family": "contacts to nitride semiconductors", "design": {"semiconductor": "AlGaN2", "face": "(0001)", "contact": "AuIn2"}, "name": "AuIn₂ on AlGaN₂(0001)", "semiconductor": "AlGaN2", "semiconductor_face": "(0001)", "contact": "AuIn2", "contact_structure": "relaxed from COD 9009001", "contact_space_group": "Fm-3m", "spin": "none, so any magnetic order is left out", "terminating_element": null, "segregated_element": null, "method": "Periodic cells of alternating semiconductor and contact, each with two interfaces and its own orientation of the contact, which takes the strain. The learned potential PET-MAD chose each cell's endings and arrangement. Our DFT code then relaxed all but the semiconductor's middle in r²SCAN (PAW, 480 eV). A barrier joins r²SCAN's Fermi level to the bulk's HSE06 band edges through the electrostatic potential in that middle, with spin–orbit coupling in the valence edge. It is the named face's, and the interface energy is the mean of that face's and the opposite one's. The interface energy is against the bulk semiconductor and the strained contact, whose strain energy is the learned potential's, at the chemical potentials given, which are in the middle of any range that is left free, and against the pure element for any added atoms. That with no reservoir has each cell at the potentials that favour it least, of those that the two crystals allow with the difference between the two mixed elements held as given. A relaxation has settled once its forces are under 0.12 eV/Å and the next step promises under 0.03 eV, or once they are under 0.35 eV/Å and two steps have gained under 0.03 eV.", "check_against_measurements": {"summary": "This method failed its comparison with measurements on such contacts. Against published electron barriers of 13 contacts on GaN and AlN, it was 1.16 eV off (root mean square), though studies of n-type and p-type layers differ by more than that among themselves. Within one study, the difference between two contacts was 1.00 eV off, which is worse than the 0.42 eV of predicting none. AlGaN₂, BN, most compounds and interface energies are unchecked. That comparison came before the search was made to favour stoichiometric faces, and a rerun of most of its cases was still worse than predicting none. The calculated gaps of GaN and AlN are 3.15 and 5.61 eV, against a measured 3.43 (Liu et al., MRS Proceedings) and 6.02 (Physical Review B 82, 075208, 2010). So these values are this method's, and aren't known to be a real contact's.", "properties": {}}, "notes": ["across this face the ordered alloy is a stack of pure planes, and each face is tried with only three of its four endings, so which parent compound's layer the contact meets, and a surplus of up to a plane, needn't be a preference", "on this polar face the barrier is rough, as the potential's slope in the semiconductor's middle is followed in a straight line to the face", "every interface is clean and at 0 K; the search lets the outer 3 to 4 Å of each crystal mix, which for a reactive metal can take up most or all of the contact, as that may be only 11 Å thick", "the search is short and can miss the lowest arrangement, and the barriers have no image lowering or band bending", "the k-mesh is shifted to leave out the zone's centre, so states at a band's very edge aren't sampled; a negative barrier means that the Fermi level lies in the band, and its size is rough", "VASP supplied the band edges' small steps from the k-mesh to the true extrema, and the spin–orbit shift", "the two mixed elements' chemical potentials differ as the energies of formation of AlN and GaN do, or as nearly as the contact allows", "in choosing the cells, any more or less N than a stoichiometric face has was priced at whichever end of the semiconductor's range of chemical potentials favours it least", "AlGaN₂ is an ordered crystal, which stands for the alloy with equal parts", "the search could add or remove outer atoms, so the element that meets the contact needn't be the one that usually ends this face"], "electron_barrier_eV": 1.18, "hole_barrier_eV": 3.01, "hse06_band_gap_eV": 4.18, "interface_energy_J_per_m2": 1.61, "interface_energy_with_no_reservoir_J_per_m2": 1.63, "values_are": "means over the cells", "cells_without_a_result": 0, "barrier_standard_error_eV": 0.19, "barrier_standard_error_is": "from the 0.27 eV by which such a contact's cells usually scatter", "chemical_potentials_against_the_elements_eV": {"Al": -2.6, "Ga": -0.65, "N": -0.65, "Au": -0.47, "In": -0.23}, "cells": [{"contact_face": "(111)", "contact_strains_percent": [3.4, 3.4], "area_angstrom2": 60.0, "formula": "Al28Au11Ga35In23N63", "electron_barrier_eV": 1.32, "hole_barrier_eV": 2.87, "interface_energy_J_per_m2": 1.59, "rough_electron_barrier_at_the_opposite_face_eV": 2.41, "k_mesh": [4, 4, 1], "largest_force_eV_per_angstrom": 0.094, "relaxation_settled": true, "thickest_mixed_layer_angstrom": 0.0, "contact_atoms": 34, "contact_atoms_over_3.6_angstrom_from_the_semiconductors": 21, "structure_from_the_learned_potential": {"lattice_angstrom": [[-1.573, 8.172, 0.0], [-6.291, -5.448, 0.0], [0.015, -0.349, 36.728]], "species": ["Au", "Au", "In", "In", "In", "In", "In", "In", "N", "N", "N", "N", "N", "N", "N", "Ga", "Ga", "Ga", "Ga", "Ga", "Ga", "Ga", "N", "N", "N", "N", "N", "N", "N", "Al", "Al", "Al", "Al", "Al", "Al", "Al", "N", "N", "N", "N", "N", "N", "N", "Ga", "Ga", "Ga", "Ga", "Ga", "Ga", "Ga", "N", "N", "N", "N", "N", "N", "N", "Al", "Al", "Al", "Al", "Al", "Al", "Al", "N", "N", "N", "N", "N", "N", "N", "Ga", "Ga", "Ga", "Ga", "Ga", "Ga", "Ga", "N", "N", "N", "N", "N", "N", "N", "Al", "Al", "Al", "Al", "Al", "Al", "Al", "N", "N", "N", "N", "N", "N", "N", "Ga", "Ga", "Ga", "Ga", "Ga", "Ga", "Ga", "N", "N", "N", "N", "N", "N", "N", "Al", "Al", "Al", "Al", "Al", "Al", "Al", "N", "N", "N", "N", "N", "Ga", "N", "Ga", "N", "Ga", "Ga", "Ga", "Ga", "Ga", "Au", "Au", "Au", "In", "In", "In", "In", "In", "In", "In", "In", "Au", "Au", "Au", "In", "In", "In", "In", "In", "In", "Au", "Au", "Au", "In", "In", "In"], "cartesian_positions_angstrom": [[-1.598, 0.991, -14.504], [-3.141, 5.465, -12.745], [-4.725, 2.846, -12.726], [-4.634, -2.743, -12.71], [-1.678, 3.032, -12.684], [-7.77, 2.486, -12.709], [-3.161, -0.257, -12.671], [-6.254, -0.027, -12.669], [-1.578, 2.729, -10.511], [-4.724, -2.727, -10.501], [-4.723, 2.719, -10.506], [-3.147, 5.446, -10.503], [-0.006, -0.004, -10.515], [-3.144, 0.001, -10.499], [-6.284, 0.0, -10.458], [-6.3, -3.636, -9.876], [-4.714, 4.539, -9.858], [-3.148, 1.816, -9.867], [-1.57, -0.915, -9.853], [-1.578, 4.548, -9.839], [-6.29, 1.82, -9.842], [-4.716, -0.912, -9.834], [-6.294, -3.634, -7.907], [-3.146, 1.814, -7.901], [-4.718, 4.539, -7.895], [-1.571, -0.909, -7.893], [-6.291, 1.818, -7.887], [-4.714, -0.911, -7.884], [-1.575, 4.539, -7.884], [-4.72, -2.73, -7.32], [-4.716, 2.725, -7.319], [-0.001, 0.002, -7.318], [-1.573, 2.721, -7.32], [-3.148, 5.448, -7.314], [-6.291, -0.0, -7.316], [-3.142, -0.0, -7.316], [-4.72, -2.726, -5.427], [-6.292, 0.001, -5.425], [-3.146, 0.001, -5.425], [-4.718, 2.724, -5.427], [-0.002, 0.001, -5.426], [-1.574, 2.723, -5.428], [-3.148, 5.449, -5.423], [-6.292, -3.632, -4.759], [-1.574, 4.54, -4.76], [-4.719, -0.909, -4.76], [-6.291, 1.817, -4.76], [-1.574, -0.907, -4.758], [-3.146, 1.817, -4.759], [-4.72, 4.54, -4.759], [-6.291, -3.632, -2.798], [-1.573, 4.54, -2.798], [-4.718, -0.908, -2.798], [-6.291, 1.816, -2.798], [-1.573, -0.908, -2.798], [-3.145, 1.816, -2.798], [-4.718, 4.54, -2.798], [-4.718, -2.724, -2.226], [-6.291, 0.0, -2.226], [-3.145, 0.0, -2.226], [-4.718, 2.724, -2.226], [0.0, 0.0, -2.226], [-1.573, 2.724, -2.226], [-3.145, 5.448, -2.226], [-4.718, -2.724, -0.334], [-6.291, 0.0, -0.334], [-3.145, 0.0, -0.334], [-4.718, 2.724, -0.334], [0.0, 0.0, -0.334], [-1.573, 2.724, -0.334], [-3.145, 5.448, -0.334], [-6.291, -3.632, 0.334], [-1.573, 4.54, 0.334], [-4.718, -0.908, 0.334], [-6.291, 1.816, 0.334], [-1.573, -0.908, 0.334], [-3.145, 1.816, 0.334], [-4.718, 4.54, 0.334], [-6.291, -3.632, 2.3], [-1.573, 4.54, 2.3], [-4.718, -0.908, 2.3], [-6.291, 1.816, 2.3], [-1.573, -0.908, 2.3], [-3.145, 1.816, 2.3], [-4.718, 4.54, 2.3], [-4.718, -2.724, 2.872], [-6.291, 0.0, 2.872], [-3.145, 0.0, 2.872], [-4.718, 2.724, 2.872], [0.0, 0.0, 2.872], [-1.573, 2.724, 2.872], [-3.145, 5.448, 2.872], [-4.724, -2.724, 4.769], [-6.295, -0.0, 4.774], [-3.147, 0.002, 4.78], [-4.719, 2.726, 4.776], [0.004, 0.007, 4.781], [-1.57, 2.723, 4.77], [-3.148, 5.446, 4.779], [-6.292, -3.622, 5.435], [-1.572, 4.533, 5.421], [-4.724, -0.912, 5.415], [-6.288, 1.813, 5.42], [-1.567, -0.907, 5.408], [-3.14, 1.826, 5.417], [-4.73, 4.544, 5.418], [-4.724, -0.914, 7.39], [-3.137, 1.827, 7.398], [-1.575, 4.524, 7.4], [-6.29, -3.615, 7.424], [-1.559, -0.91, 7.402], [-4.74, 4.55, 7.403], [-6.284, 1.81, 7.409], [-3.155, 0.004, 7.885], [-6.274, -5.428, 7.927], [-3.148, 5.427, 7.906], [-4.71, 2.735, 7.932], [-6.296, -0.019, 7.947], [-4.726, -2.708, 8.001], [-1.573, 2.724, 8.005], [-3.136, -0.009, 9.775], [-6.275, -5.425, 9.858], [-3.164, 5.426, 9.819], [-4.706, 2.746, 9.844], [-6.301, -0.036, 9.852], [-6.262, 1.793, 10.422], [-4.728, -2.689, 9.951], [-1.563, -0.918, 10.228], [-1.586, 2.723, 9.944], [-4.728, 4.546, 10.524], [-3.184, 1.768, 10.526], [-4.7, -0.848, 10.592], [-1.595, 4.566, 10.599], [-6.295, -3.624, 10.682], [-4.18, 0.506, 12.786], [-2.238, 5.245, 13.034], [-6.152, -3.808, 13.234], [-6.65, 1.844, 13.07], [-2.437, 2.561, 13.249], [-4.952, 4.513, 13.558], [-1.788, -0.468, 13.841], [-5.979, -1.171, 13.94], [-4.376, 1.08, 15.688], [-2.637, 5.492, 15.89], [-5.967, -3.643, 16.003], [-6.398, -0.83, 16.812], [-4.837, 3.804, 16.47], [-1.789, 0.029, 16.67], [-2.279, 2.766, 17.446], [-6.878, 1.888, 17.522], [-3.833, -1.736, 17.417], [-6.503, -0.908, 19.67], [-4.803, 3.61, 19.421], [-1.681, -0.11, 19.455], [-2.237, 2.645, 20.202], [-6.976, 1.799, 20.344], [-3.811, -1.756, 20.2], [-4.404, 0.942, 21.349], [-2.864, 5.353, 21.321], [-5.629, -3.584, 21.23]]}, "structure_relaxed_in_r2scan": {"lattice_angstrom": [[-1.573, 8.172, 0.0], [-6.291, -5.448, 0.0], [-0.017, -0.323, 36.781]], "species": ["Au", "Au", "In", "In", "In", "In", "In", "In", "N", "N", "N", "N", "N", "N", "N", "Ga", "Ga", "Ga", "Ga", "Ga", "Ga", "Ga", "N", "N", "N", "N", "N", "N", "N", "Al", "Al", "Al", "Al", "Al", "Al", "Al", "N", "N", "N", "N", "N", "N", "N", "Ga", "Ga", "Ga", "Ga", "Ga", "Ga", "Ga", "N", "N", "N", "N", "N", "N", "N", "Al", "Al", "Al", "Al", "Al", "Al", "Al", "N", "N", "N", "N", "N", "N", "N", "Ga", "Ga", "Ga", "Ga", "Ga", "Ga", "Ga", "N", "N", "N", "N", "N", "N", "N", "Al", "Al", "Al", "Al", "Al", "Al", "Al", "N", "N", "N", "N", "N", "N", "N", "Ga", "Ga", "Ga", "Ga", "Ga", "Ga", "Ga", "N", "N", "N", "N", "N", "N", "N", "Al", "Al", "Al", "Al", "Al", "Al", "Al", "N", "N", "N", "N", "N", "Ga", "N", "Ga", "N", "Ga", "Ga", "Ga", "Ga", "Ga", "Au", "Au", "Au", "In", "In", "In", "In", "In", "In", "In", "In", "Au", "Au", "Au", "In", "In", "In", "In", "In", "In", "Au", "Au", "Au", "In", "In", "In"], "cartesian_positions_angstrom": [[-1.804, 1.016, -14.446], [-3.099, 5.456, -12.709], [-4.661, 2.945, -12.708], [-4.749, -2.759, -12.678], [-1.596, 3.065, -12.692], [-7.838, 2.537, -12.721], [-3.164, -0.412, -12.641], [-6.236, 0.003, -12.699], [-1.573, 2.73, -10.51], [-4.729, -2.73, -10.471], [-4.719, 2.727, -10.505], [-3.144, 5.447, -10.461], [-0.007, -0.0, -10.514], [-3.141, -0.005, -10.492], [-6.28, 0.01, -10.482], [-6.304, -3.638, -9.863], [-4.714, 4.542, -9.847], [-3.145, 1.816, -9.882], [-1.566, -0.914, -9.845], [-1.57, 4.549, -9.846], [-6.289, 1.825, -9.857], [-4.72, -0.908, -9.836], [-6.295, -3.635, -7.89], [-3.145, 1.815, -7.901], [-4.719, 4.539, -7.879], [-1.57, -0.908, -7.879], [-6.292, 1.819, -7.888], [-4.717, -0.909, -7.877], [-1.569, 4.539, -7.88], [-4.721, -2.728, -7.318], [-4.716, 2.722, -7.321], [0.001, 0.001, -7.314], [-1.575, 2.721, -7.32], [-3.145, 5.447, -7.316], [-6.29, 0.002, -7.316], [-3.143, 0.003, -7.318], [-4.719, -2.725, -5.42], [-6.29, 0.001, -5.42], [-3.144, 0.0, -5.421], [-4.717, 2.722, -5.422], [0.001, -0.0, -5.419], [-1.574, 2.723, -5.422], [-3.145, 5.448, -5.419], [-6.292, -3.632, -4.763], [-1.572, 4.539, -4.764], [-4.718, -0.908, -4.764], [-6.29, 1.816, -4.763], [-1.572, -0.908, -4.763], [-3.145, 1.816, -4.763], [-4.718, 4.539, -4.764], [-6.291, -3.632, -2.798], [-1.573, 4.54, -2.798], [-4.718, -0.908, -2.798], [-6.291, 1.816, -2.798], [-1.573, -0.908, -2.798], [-3.145, 1.816, -2.798], [-4.718, 4.54, -2.798], [-4.718, -2.724, -2.226], [-6.291, 0.0, -2.226], [-3.145, 0.0, -2.226], [-4.718, 2.724, -2.226], [0.0, 0.0, -2.226], [-1.573, 2.724, -2.226], [-3.145, 5.448, -2.226], [-4.718, -2.724, -0.334], [-6.291, 0.0, -0.334], [-3.145, 0.0, -0.334], [-4.718, 2.724, -0.334], [0.0, 0.0, -0.334], [-1.573, 2.724, -0.334], [-3.145, 5.448, -0.334], [-6.291, -3.632, 0.334], [-1.573, 4.54, 0.334], [-4.718, -0.908, 0.334], [-6.291, 1.816, 0.334], [-1.573, -0.908, 0.334], [-3.145, 1.816, 0.334], [-4.718, 4.54, 0.334], [-6.291, -3.632, 2.3], [-1.573, 4.54, 2.3], [-4.718, -0.908, 2.3], [-6.291, 1.816, 2.3], [-1.573, -0.908, 2.3], [-3.145, 1.816, 2.3], [-4.718, 4.54, 2.3], [-4.718, -2.724, 2.872], [-6.291, 0.0, 2.872], [-3.145, 0.0, 2.872], [-4.718, 2.724, 2.872], [0.0, 0.0, 2.872], [-1.573, 2.724, 2.872], [-3.145, 5.448, 2.872], [-4.722, -2.719, 4.766], [-6.293, 0.006, 4.767], [-3.143, 0.008, 4.775], [-4.718, 2.73, 4.769], [0.006, 0.009, 4.774], [-1.569, 2.728, 4.764], [-3.146, 5.448, 4.774], [-6.292, -3.62, 5.432], [-1.568, 4.538, 5.424], [-4.723, -0.905, 5.416], [-6.286, 1.818, 5.426], [-1.565, -0.903, 5.412], [-3.14, 1.833, 5.422], [-4.728, 4.546, 5.422], [-4.724, -0.895, 7.377], [-3.137, 1.844, 7.388], [-1.566, 4.536, 7.388], [-6.291, -3.607, 7.405], [-1.558, -0.898, 7.39], [-4.734, 4.553, 7.391], [-6.282, 1.822, 7.398], [-3.153, 0.023, 7.89], [-6.267, -5.418, 7.939], [-3.142, 5.436, 7.911], [-4.712, 2.74, 7.964], [-6.294, 0.0, 7.969], [-4.725, -2.695, 7.986], [-1.569, 2.737, 8.015], [-3.128, 0.02, 9.772], [-6.267, -5.41, 9.851], [-3.143, 5.442, 9.806], [-4.706, 2.753, 9.863], [-6.292, -0.006, 9.866], [-6.267, 1.82, 10.522], [-4.732, -2.668, 9.895], [-1.557, -0.9, 10.218], [-1.577, 2.746, 9.938], [-4.723, 4.574, 10.534], [-3.168, 1.795, 10.579], [-4.686, -0.843, 10.572], [-1.582, 4.587, 10.627], [-6.28, -3.606, 10.672], [-4.037, 0.349, 12.811], [-2.117, 5.208, 13.082], [-6.066, -3.865, 13.215], [-6.43, 1.816, 13.199], [-2.413, 2.514, 13.252], [-4.924, 4.909, 13.233], [-1.612, -0.486, 13.996], [-5.928, -1.223, 14.045], [-4.338, 1.089, 15.694], [-2.865, 5.199, 15.86], [-5.892, -3.794, 15.977], [-6.432, -0.894, 16.776], [-4.91, 3.572, 17.029], [-1.756, -0.096, 16.754], [-2.206, 2.643, 17.584], [-6.967, 1.727, 17.695], [-3.838, -1.831, 17.523], [-6.532, -0.881, 19.646], [-4.887, 3.484, 19.841], [-1.866, -0.09, 19.547], [-2.214, 2.694, 20.344], [-7.16, 1.789, 20.511], [-3.906, -1.811, 20.318], [-4.588, 0.79, 21.557], [-2.935, 5.345, 21.402], [-5.821, -3.581, 21.314]]}}, {"contact_face": "(111)", "contact_strains_percent": [3.4, 3.4], "area_angstrom2": 60.0, "formula": "Al28Au10Ga35In20N63", "electron_barrier_eV": 1.04, "hole_barrier_eV": 3.14, "interface_energy_J_per_m2": 1.63, "rough_electron_barrier_at_the_opposite_face_eV": 2.58, "k_mesh": [4, 4, 1], "largest_force_eV_per_angstrom": 0.112, "relaxation_settled": true, "thickest_mixed_layer_angstrom": 0.0, "contact_atoms": 30, "contact_atoms_over_3.6_angstrom_from_the_semiconductors": 17, "structure_from_the_learned_potential": {"lattice_angstrom": [[-1.573, 8.172, 0.0], [-6.291, -5.448, 0.0], [-0.511, 3.728, 35.496]], "species": ["In", "In", "In", "Au", "Au", "In", "In", "N", "N", "N", "N", "N", "N", "N", "Ga", "Ga", "Ga", "Ga", "Ga", "Ga", "Ga", "N", "N", "N", "N", "N", "N", "N", "Al", "Al", "Al", "Al", "Al", "Al", "Al", "N", "N", "N", "N", "N", "N", "N", "Ga", "Ga", "Ga", "Ga", "Ga", "Ga", "Ga", "N", "N", "N", "N", "N", "N", "N", "Al", "Al", "Al", "Al", "Al", "Al", "Al", "N", "N", "N", "N", "N", "N", "N", "Ga", "Ga", "Ga", "Ga", "Ga", "Ga", "Ga", "N", "N", "N", "N", "N", "N", "N", "Al", "Al", "Al", "Al", "Al", "Al", "Al", "N", "N", "N", "N", "N", "N", "N", "Ga", "Ga", "Ga", "Ga", "Ga", "Ga", "Ga", "N", "N", "N", "N", "N", "N", "N", "Al", "Al", "Al", "Al", "Al", "Al", "Al", "N", "N", "N", "N", "N", "N", "Ga", "Ga", "N", "Ga", "Ga", "Ga", "Ga", "Ga", "In", "In", "In", "Au", "Au", "In", "In", "In", "Au", "Au", "Au", "In", "In", "In", "In", "In", "In", "Au", "Au", "Au", "In", "In", "In"], "cartesian_positions_angstrom": [[-6.617, -0.235, -12.71], [-3.17, 0.065, -12.744], [-4.294, 2.977, -12.656], [-1.424, 2.571, -12.699], [-3.309, 5.657, -12.724], [-4.737, -2.761, -12.687], [-7.925, 2.673, -12.658], [-6.308, -0.006, -10.531], [-4.702, 2.732, -10.505], [-3.159, 0.004, -10.51], [-1.57, 2.71, -10.482], [-4.72, -2.731, -10.482], [-3.149, 5.456, -10.499], [-7.856, 2.72, -10.467], [-6.275, 1.809, -9.881], [-4.729, -0.906, -9.87], [-1.588, 4.534, -9.859], [-3.14, 1.809, -9.841], [-1.583, -0.908, -9.85], [-4.715, 4.549, -9.84], [-6.289, -3.635, -9.836], [-6.284, 1.812, -7.907], [-4.721, -0.907, -7.901], [-1.575, 4.538, -7.894], [-3.145, 1.814, -7.884], [-1.576, -0.908, -7.888], [-4.717, 4.54, -7.883], [-6.29, -3.633, -7.878], [-7.86, 2.72, -7.325], [-6.292, -0.0, -7.325], [-4.718, -2.722, -7.318], [-3.144, 5.448, -7.314], [-3.148, -0.002, -7.317], [-4.719, 2.722, -7.318], [-1.572, 2.723, -7.314], [-4.718, -2.722, -5.425], [-6.292, 0.0, -5.43], [-3.148, -0.001, -5.425], [-4.72, 2.724, -5.425], [0.0, -0.002, -5.429], [-1.574, 2.724, -5.422], [-3.146, 5.448, -5.423], [-6.29, -3.633, -4.762], [-1.573, 4.541, -4.76], [-4.72, -0.907, -4.76], [-6.292, 1.815, -4.761], [-1.573, -0.907, -4.761], [-3.147, 1.816, -4.76], [-4.719, 4.54, -4.76], [-6.291, -3.632, -2.798], [-1.573, 4.54, -2.798], [-4.718, -0.908, -2.798], [-6.291, 1.816, -2.798], [-1.573, -0.908, -2.798], [-3.145, 1.816, -2.798], [-4.718, 4.54, -2.798], [-4.718, -2.724, -2.226], [-6.291, 0.0, -2.226], [-3.145, 0.0, -2.226], [-4.718, 2.724, -2.226], [0.0, 0.0, -2.226], [-1.573, 2.724, -2.226], [-3.145, 5.448, -2.226], [-4.718, -2.724, -0.334], [-6.291, 0.0, -0.334], [-3.145, 0.0, -0.334], [-4.718, 2.724, -0.334], [0.0, 0.0, -0.334], [-1.573, 2.724, -0.334], [-3.145, 5.448, -0.334], [-6.291, -3.632, 0.334], [-1.573, 4.54, 0.334], [-4.718, -0.908, 0.334], [-6.291, 1.816, 0.334], [-1.573, -0.908, 0.334], [-3.145, 1.816, 0.334], [-4.718, 4.54, 0.334], [-6.291, -3.632, 2.3], [-1.573, 4.54, 2.3], [-4.718, -0.908, 2.3], [-6.291, 1.816, 2.3], [-1.573, -0.908, 2.3], [-3.145, 1.816, 2.3], [-4.718, 4.54, 2.3], [-4.718, -2.724, 2.872], [-6.291, 0.0, 2.872], [-3.145, 0.0, 2.872], [-4.718, 2.724, 2.872], [0.0, 0.0, 2.872], [-1.573, 2.724, 2.872], [-3.145, 5.448, 2.872], [-4.719, -2.722, 4.776], [-6.291, 0.0, 4.77], [-3.147, 0.001, 4.78], [-4.719, 2.729, 4.792], [-0.001, 0.001, 4.77], [-1.572, 2.722, 4.779], [-3.148, 5.446, 4.784], [-6.287, -3.635, 5.417], [-1.567, 4.54, 5.413], [-4.723, -0.908, 5.417], [-6.299, 1.812, 5.414], [-1.569, -0.904, 5.413], [-3.142, 1.815, 5.415], [-4.725, 4.549, 5.424], [-6.284, -3.633, 7.395], [-4.725, -0.913, 7.396], [-1.564, -0.906, 7.392], [-1.558, 4.539, 7.391], [-6.299, 1.813, 7.391], [-3.141, 1.81, 7.429], [-4.731, 4.553, 7.457], [-4.737, 2.711, 7.898], [-3.114, 5.456, 7.918], [-3.149, -0.033, 7.925], [-1.546, 2.731, 7.932], [-6.288, -5.439, 7.964], [-6.282, 0.005, 7.968], [-4.758, -2.702, 7.979], [-3.153, -0.034, 9.84], [-3.123, 5.437, 9.838], [-6.284, -5.435, 9.861], [-1.54, 2.724, 9.849], [-4.72, 2.717, 9.848], [-6.268, 0.009, 9.867], [-3.12, 1.798, 10.201], [-4.73, 4.562, 10.193], [-4.766, -2.7, 9.946], [-1.559, -0.917, 10.524], [-6.312, 1.812, 10.564], [-1.551, 4.54, 10.557], [-6.321, -3.668, 10.7], [-4.724, -0.866, 10.688], [-0.862, 4.454, 13.09], [-1.537, -0.889, 13.139], [-6.043, 2.18, 13.195], [-6.714, -3.742, 13.211], [-4.357, -0.536, 13.188], [-3.092, 1.76, 14.429], [-4.385, -3.024, 14.541], [-1.481, 6.183, 15.395], [-0.984, 3.378, 15.76], [-2.598, -1.103, 15.774], [-5.615, 2.509, 15.95], [-3.599, 4.279, 16.628], [-5.097, -0.275, 16.565], [-0.477, 0.79, 16.517], [-0.915, 3.449, 18.621], [-2.527, -1.132, 18.614], [-5.623, 2.521, 18.742], [-3.572, 4.308, 19.444], [-5.136, -0.198, 19.404], [-0.348, 0.742, 19.322], [-4.621, -2.878, 20.475], [-1.503, 6.17, 20.191], [-2.955, 1.57, 20.223]]}, "structure_relaxed_in_r2scan": {"lattice_angstrom": [[-1.573, 8.172, 0.0], [-6.291, -5.448, 0.0], [-0.469, 3.75, 35.325]], "species": ["In", "In", "In", "Au", "Au", "In", "In", "N", "N", "N", "N", "N", "N", "N", "Ga", "Ga", "Ga", "Ga", "Ga", "Ga", "Ga", "N", "N", "N", "N", "N", "N", "N", "Al", "Al", "Al", "Al", "Al", "Al", "Al", "N", "N", "N", "N", "N", "N", "N", "Ga", "Ga", "Ga", "Ga", "Ga", "Ga", "Ga", "N", "N", "N", "N", "N", "N", "N", "Al", "Al", "Al", "Al", "Al", "Al", "Al", "N", "N", "N", "N", "N", "N", "N", "Ga", "Ga", "Ga", "Ga", "Ga", "Ga", "Ga", "N", "N", "N", "N", "N", "N", "N", "Al", "Al", "Al", "Al", "Al", "Al", "Al", "N", "N", "N", "N", "N", "N", "N", "Ga", "Ga", "Ga", "Ga", "Ga", "Ga", "Ga", "N", "N", "N", "N", "N", "N", "N", "Al", "Al", "Al", "Al", "Al", "Al", "Al", "N", "N", "N", "N", "N", "N", "Ga", "Ga", "N", "Ga", "Ga", "Ga", "Ga", "Ga", "In", "In", "In", "Au", "Au", "In", "In", "In", "Au", "Au", "Au", "In", "In", "In", "In", "In", "In", "Au", "Au", "Au", "In", "In", "In"], "cartesian_positions_angstrom": [[-6.6, -0.262, -12.714], [-3.134, 0.071, -12.74], [-4.279, 2.983, -12.649], [-1.387, 2.537, -12.672], [-3.308, 5.647, -12.691], [-4.713, -2.699, -12.668], [-7.944, 2.633, -12.649], [-6.305, -0.008, -10.53], [-4.698, 2.733, -10.497], [-3.153, 0.007, -10.507], [-1.564, 2.711, -10.459], [-4.712, -2.734, -10.472], [-3.147, 5.453, -10.466], [-7.849, 2.718, -10.462], [-6.271, 1.807, -9.883], [-4.726, -0.904, -9.874], [-1.583, 4.534, -9.86], [-3.137, 1.811, -9.842], [-1.578, -0.908, -9.851], [-4.711, 4.544, -9.833], [-6.284, -3.638, -9.837], [-6.282, 1.811, -7.899], [-4.719, -0.907, -7.896], [-1.571, 4.539, -7.884], [-3.143, 1.814, -7.875], [-1.576, -0.905, -7.88], [-4.716, 4.539, -7.869], [-6.286, -3.634, -7.871], [-7.857, 2.719, -7.326], [-6.289, -0.0, -7.324], [-4.716, -2.721, -7.317], [-3.142, 5.449, -7.317], [-3.148, -0.001, -7.317], [-4.718, 2.72, -7.317], [-1.57, 2.723, -7.316], [-4.717, -2.722, -5.418], [-6.29, -0.001, -5.423], [-3.146, -0.001, -5.418], [-4.718, 2.723, -5.418], [0.003, -0.002, -5.423], [-1.572, 2.723, -5.417], [-3.143, 5.448, -5.418], [-6.289, -3.634, -4.767], [-1.571, 4.54, -4.765], [-4.718, -0.908, -4.764], [-6.29, 1.814, -4.765], [-1.571, -0.908, -4.766], [-3.145, 1.816, -4.765], [-4.717, 4.54, -4.766], [-6.291, -3.632, -2.798], [-1.573, 4.54, -2.798], [-4.718, -0.908, -2.798], [-6.291, 1.816, -2.798], [-1.573, -0.908, -2.798], [-3.145, 1.816, -2.798], [-4.718, 4.54, -2.798], [-4.718, -2.724, -2.226], [-6.291, 0.0, -2.226], [-3.145, 0.0, -2.226], [-4.718, 2.724, -2.226], [0.0, 0.0, -2.226], [-1.573, 2.724, -2.226], [-3.145, 5.448, -2.226], [-4.718, -2.724, -0.334], [-6.291, 0.0, -0.334], [-3.145, 0.0, -0.334], [-4.718, 2.724, -0.334], [0.0, 0.0, -0.334], [-1.573, 2.724, -0.334], [-3.145, 5.448, -0.334], [-6.291, -3.632, 0.334], [-1.573, 4.54, 0.334], [-4.718, -0.908, 0.334], [-6.291, 1.816, 0.334], [-1.573, -0.908, 0.334], [-3.145, 1.816, 0.334], [-4.718, 4.54, 0.334], [-6.291, -3.632, 2.3], [-1.573, 4.54, 2.3], [-4.718, -0.908, 2.3], [-6.291, 1.816, 2.3], [-1.573, -0.908, 2.3], [-3.145, 1.816, 2.3], [-4.718, 4.54, 2.3], [-4.718, -2.724, 2.872], [-6.291, 0.0, 2.872], [-3.145, 0.0, 2.872], [-4.718, 2.724, 2.872], [0.0, 0.0, 2.872], [-1.573, 2.724, 2.872], [-3.145, 5.448, 2.872], [-4.717, -2.722, 4.777], [-6.288, -0.0, 4.77], [-3.147, -0.001, 4.77], [-4.719, 2.728, 4.779], [0.0, 0.002, 4.772], [-1.57, 2.724, 4.771], [-3.147, 5.446, 4.782], [-6.29, -3.631, 5.427], [-1.566, 4.539, 5.425], [-4.717, -0.906, 5.432], [-6.294, 1.813, 5.424], [-1.574, -0.903, 5.425], [-3.142, 1.814, 5.419], [-4.724, 4.543, 5.435], [-6.292, -3.626, 7.396], [-4.716, -0.903, 7.403], [-1.571, -0.9, 7.394], [-1.561, 4.54, 7.394], [-6.293, 1.813, 7.392], [-3.14, 1.81, 7.383], [-4.73, 4.544, 7.439], [-4.713, 2.694, 7.936], [-3.121, 5.459, 7.932], [-3.145, 0.003, 7.981], [-1.576, 2.721, 7.966], [-6.287, -5.44, 7.97], [-6.283, 0.004, 7.984], [-4.752, -2.7, 7.98], [-3.148, 0.01, 9.88], [-3.128, 5.443, 9.84], [-6.288, -5.443, 9.853], [-1.572, 2.719, 9.856], [-4.7, 2.699, 9.853], [-6.271, 0.01, 9.878], [-3.12, 1.819, 10.579], [-4.726, 4.538, 10.209], [-4.753, -2.698, 9.931], [-1.569, -0.913, 10.55], [-6.302, 1.824, 10.574], [-1.564, 4.531, 10.554], [-6.328, -3.658, 10.631], [-4.71, -0.864, 10.67], [-0.858, 4.53, 13.071], [-1.598, -0.857, 13.15], [-6.255, 2.424, 13.147], [-6.696, -3.695, 13.146], [-4.372, -0.648, 13.196], [-3.208, 2.05, 13.651], [-4.564, -3.023, 14.8], [-1.468, 6.194, 15.327], [-1.042, 3.376, 15.674], [-2.595, -1.239, 15.736], [-5.609, 2.492, 15.85], [-3.563, 4.179, 16.559], [-5.042, -0.203, 16.455], [-0.615, 0.768, 16.466], [-0.846, 3.411, 18.495], [-2.489, -1.218, 18.519], [-5.594, 2.489, 18.616], [-3.534, 4.266, 19.402], [-5.082, -0.243, 19.294], [-0.31, 0.687, 19.234], [-4.609, -2.884, 20.368], [-1.43, 6.144, 20.042], [-2.927, 1.524, 20.076]]}}], "run_times": ["structure search with the learned potential PET-MAD, 2 runs (156 to 160 atoms): 604 to 890 s each on 16 vCPUs (AMD EPYC).", "r²SCAN relaxation in our DFT code, 2 runs (156 to 160 atoms): 227 to 304 s each on 16 vCPUs (AMD EPYC, Intel Xeon).", "r²SCAN single point in our DFT code (160 atoms): 571 s on 16 vCPUs (AMD EPYC).", "r²SCAN single point in our DFT code (156 atoms): 141 s on 16 vCPUs (AMD EPYC)."]}